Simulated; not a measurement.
{"fragment": "CH3OH", "formula": "CH4O", "covered_by": "hfac*, 2 in the cell, or 1.3 a nm²", "abbreviations": {"hfac": "hexafluoroacetylacetonate, C5HO2F6"}, "face": "Ru(0001)", "about": "Part of a network of reactions for the thermal atomic layer deposition of Ru on itself. The slab was cut from the crystal at rev-vdW-DF2's lattice (a = 2.711, c = 4.276 Å), and is 6.4 Å thick, with its lowest 50% of atoms held. In rev-vdW-DF2's tests of this slab with Cl, CO and an adatom, a finer k-mesh than the energies' moved an energy of adsorption by up to 0.01 eV (0.5%), a wider cell (where the site was the same) by 0.01 eV (0.6%), and more held layers by 0.07 eV (3.3%), where the percentages are of those energies' mean size.", "method": "Plane-wave PAW DFT in our DFT code. rev-vdW-DF2 made the structures and vibrations, from starts that learned potentials proposed, and r²SCAN+rVV10, optB88-vdW and RPBE are single points on those structures. optB88-vdW is close kin to rev-vdW-DF2, so their agreement shows little. RPBE has no dispersion, so it binds large fragments too weakly, to the slab and to each other. A star marks what is adsorbed. Energies are electronic, with no zero-point energy unless they say so. PET-MAD ran with D3 dispersion. The slab is Ru100, with its lowest 50 atoms held, in a cell of 1.59 nm² by 25 Å, with a dipole correction. Its k-mesh is 2×2 shifted for structures and 3×3 shifted for energies, which are extrapolated from a Gaussian smearing of 0.2 eV. Each energy had a search for lower electronic states. rev-vdW-DF2's also tested for a magnet, and the other methods have spin only where it found one. In a bond or a structure the slab's atoms are marked (s) and the layer's (l), and z is from the slab's highest atom under the layer alone. Atoms count as bonded within 1.22 times the sum of their covalent radii plus 0.1 Å, and hollows of different stacking aren't told apart. Wavenumbers are with the slab held still, so by the reduced mass the stretch of a bond to one of its atoms is too low, by up to about half where that atom is much the lighter. The layer is held still too, so the stretch of a heavy atom's bond to one of its light atoms can be several times too low. The layer's copies are spectators, and whatever the equation names is added to them. Every structure has that same count, which stay whole on the slab but are arranged anew, and its energy is taken against the layer alone, as its own search arranged it, which needn't be the lowest way. What is added can squeeze the spectators into the rest of a small cell, which can cost more than on a wide face at this coverage. Only a metal atom that is added, bare or in a complex, may bond to spectators, and not if one of its ligands is their like. Any other bond to one counts as another species, and so as another step. Whether such a layer would form, or last at a process's temperature, isn't tested here.", "the_layer_alone_in_rev-vdW-DF2": {"copies_by_their_bonds": {"C to 1 Ru (×2); C to 2 Ru; O to 2 Ru (×2)": 2}}, "known_errors": ["Against 9 binding energies of H, O and small molecules on Ru, Rh and Ir, derived from measurements, the mean absolute error was 0.33 eV (29% of the mean size) in rev-vdW-DF2, 0.49 (43%) in r²SCAN+rVV10, 0.33 (29%) in optB88-vdW and 0.29 (25%) in RPBE. In rev-vdW-DF2, all of them were too strong. RPBE's error is mostly that of NH₃ and two alkanes, which it binds too weakly or not at all. In rev-vdW-DF2, 7 differences between them of over 0.2 eV (0.61 on average) were 25% off, and 100% had the right sign. So rev-vdW-DF2 missed our pass mark (0.2 eV and 25%, with differences under 50% off and 85% right in sign). Trends between faces are barely tested. No measured case had a halogen, a precursor or a large ligand, or was on Mo or a compound.", "That check is of clean faces. Among spectators only two values were checked, water's binding among O on Ru and CO's barrier to burning among O on Rh (with 0.44 of a layer, against the measured 0.5), and the mean absolute error was 0.18 eV (20% of the mean size) in rev-vdW-DF2, 0.33 (37%) in r²SCAN+rVV10, 0.18 (21%) in optB88-vdW and 0.27 (30%) in RPBE. These are too few for a pass.", "A lower arrangement may exist. A fragment that is no step's reactant has seldom had such a start.", "Of 161 random states and tops on covered faces, a search twice as long from another seed found one lower by over 0.1 eV for 29 (18%), by 1.12 eV at most, and only a higher one for 25. It found one for 1 of the 2 that had none.", "In 14 random cases with no spin in the narrower cells, VASP's r²SCAN+rVV10 gave the saddles' heights over their two ends within 0.008 eV of this program's on average (1.0% of their mean size), and 0.04 eV at worst."], "search": "The learned potential PET-MAD relaxed 73 starts, and then 32 changes to the lowest. Another learned potential relaxed the lowest again. DFT relaxed 4 of the proposed structures.", "reaction": "CH3OH(g) → CH3OH*", "its_energy_eV": {"covered": {"rev-vdW-DF2": -1.19, "r²SCAN+rVV10": -1.34, "optB88-vdW": -1.24, "RPBE": -0.32, "range": "1.02 eV, 100% of their mean size (0.15 eV without RPBE)", "signs": "agree"}, "clean": {"rev-vdW-DF2": -0.76, "r²SCAN+rVV10": -0.92, "optB88-vdW": -0.78, "RPBE": -0.12}}, "rise_from_the_clean_face_eV": {"rev-vdW-DF2": -0.43, "r²SCAN+rVV10": -0.43, "optB88-vdW": -0.46, "RPBE": -0.2, "range": "0.26 eV, 68% of their mean size (0.03 eV without RPBE)", "signs": "agree"}, "in_rev-vdW-DF2": {"bonded": "O to 1 Ru", "bonded_on_the_clean_face": "O to 1 Ru", "bonds_to_the_slab_Å": {"O5–Ru(s)": [2.16]}, "own_bonds_Å": {"C1–H2": 1.1, "C1–H3": 1.1, "C1–H4": 1.1, "C1–O5": 1.44, "O5–H6": 0.99}, "bader_charge_e": 0.1, "bader_charges_e": {"C1": 0.45, "H2": 0.06, "H3": 0.02, "H4": 0.04, "O5": -1.07, "H6": 0.61}, "work_function_eV": {"the_layer_alone": 5.59, "with_it": 5.27}, "wavenumbers_cm-1": "61 116 154 175 235 328 694 986 1105 1128 1348 1414 1432 1434 2916 2999 3030 3239", "to_the_nearest_spectators_Å": ["H6–O(l) 1.69", "O5–O(l) 2.69"], "structure_Å": "C1 0.00 0.00 2.99; H2 0.79 0.73 2.76; H3 0.38 -1.03 2.86; H4 -0.36 0.16 4.01; O5 -1.09 0.26 2.07; H6 -1.90 -0.25 2.32; Ru(s) -1.00 0.26 -0.09; O(l) -3.27 -0.99 1.65; O(l) -1.09 2.91 1.63"}, "notes": ["Some of the clean face's values are from a cell of another width."], "run_times": ["a search for a fragment's layers with the learned potential PET-MAD (212 atoms): 6,185 s on 16 vCPUs (AMD EPYC).", "anneals by molecular dynamics, and relaxations with a learned potential, and not DFT (128 atoms): 89 s on one shared H100.", "relaxations with a learned potential, and not DFT, 2 runs (128 to 134 atoms): 2 s each on one shared H100.", "rev-vdW-DF2 relaxation of a slab in our DFT code, 8 runs (128 to 134 atoms): 179 to 467 s each on 16 vCPUs (AMD EPYC, Intel Xeon).", "a run of our DFT code that needed more memory (128 atoms): 363 s on 16 vCPUs (AMD EPYC).", "rev-vdW-DF2 single point on a slab in our DFT code, with a search for lower electronic states (128 atoms): 447 s on 32 vCPUs (AMD EPYC).", "a search for a fragment's poses with the learned potential PET-MAD (106 atoms): 218 s on 16 vCPUs (AMD EPYC).", "a search for a fragment's poses among spectators with the learned potential PET-MAD (134 atoms): 1,122 s on 16 vCPUs (Intel Xeon).", "rev-vdW-DF2 single point on a slab in our DFT code, with a search for lower electronic states, 3 runs (128 to 134 atoms): 69 to 1,180 s each on 16 vCPUs (AMD EPYC).", "r²SCAN+rVV10 single point on a slab in our DFT code, with a search for lower electronic states, 2 runs (128 to 134 atoms): 574 to 582 s each on 16 vCPUs (Intel Xeon).", "optB88-vdW single point on a slab in our DFT code, with a search for lower electronic states, 2 runs (128 to 134 atoms): 141 to 226 s each on 16 vCPUs (AMD EPYC, Intel Xeon).", "RPBE single point on a slab in our DFT code, with a search for lower electronic states, 2 runs (128 to 134 atoms): 119 to 208 s each on 16 vCPUs (AMD EPYC, Intel Xeon).", "rev-vdW-DF2 force constants of an adsorbate by finite differences in our DFT code (134 atoms): 2,859 s on 16 vCPUs (Intel Xeon)."]}